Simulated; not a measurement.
{"formula": "BaRh2O6", "space_group": "P-31m", "property": "relaxed structure and formation energy", "method": {"name": "r²SCAN", "program": "dft", "known_error": "On oxides and halides in our tests, it missed measured formation enthalpies by 0.07 eV per atom and volumes by 1% on average. Its competing phases and elements may have used one too. Put on one zero, their energies agreed within 0.13 meV per atom in nine of ten, but about one magnetic run in fifty ended in another state."}, "notes": ["A learned potential took the relaxation's first steps, and DFT finished it. No distortion of lower symmetry was looked for, except any that an order of spins or orbitals brings, so the crystal may be unstable against one.", "The hull is built from a list of measured and predicted phases of these elements, in the same method. Most of those were relaxed by a learned potential and then loosely by DFT, which in a few left the potential's cell as it was.", "In our tests the cohesive energies of 22 transition metals missed by 0.4 eV per atom on average, and a compound carries its elements' errors in proportion.", "The formation energy is relative to bcc Ba, fcc Rh and O₂ molecules.", "Our list of phases has no other structure of this formula, so none was compared.", "Without a U, r²SCAN can turn an insulating oxide or halide with moments into a metal.", "The calculation leaves out spin–orbit coupling, which is strong on Rh, and can change or remove the moments, and with them the order and any gap.", "r²SCAN can give a metal moments that are too large, or that the real one lacks, and can choose the wrong order."], "caution": "Some of these results are doubtful; see the notes after them.", "values": {"formation_energy_eV_per_atom": -1.319, "energy_above_hull_meV_per_atom": 38, "cohesive_energy_eV_per_atom": 4.65, "band_gap_eV": 0.0, "states_at_fermi_level_per_eV_per_atom": 0.14, "unenhanced_sommerfeld_coefficient_mJ_per_K2_per_mol_of_atoms": 0.34, "density_g_per_cm3": 5.5, "volume_Å3_per_atom": 14.73, "magnetic_order": "antiferromagnetic", "kind_of_order_is_decided_in_this_method": true, "net_moment_μB_per_formula_unit": 0.0, "dimensions_of_bonding": 3, "is_polar": false, "nearest_neighbours_Å": {"Rh–O": 1.94, "Ba–O": 2.69}, "neighbours": {"Ba": "6 O at 2.69 Å [BaO₆ octahedron, angles 84 to 96°; 6 more O at 3.59 Å]", "Rh": "6 O at 1.94 Å [RhO₆ octahedron, angles 78 to 102°]", "O": "2 Rh at 1.94 Å (102° apart) and 1 Ba at 2.69 Å"}, "shortest_distances_of_other_pairs_Å": {"Rh–Rh": 3.02}, "lowest_mixture_of_other_formulas": [{"formula": "BaRhO3", "space_group": "Pnma", "share_of_atoms": 0.556, "formation_energy_eV_per_atom": -1.864, "structure_is_from": "our own calculations"}, {"formula": "RhO2", "space_group": "P4_2/mnm", "share_of_atoms": 0.333, "formation_energy_eV_per_atom": -0.956, "structure_is_from": "the Materials Project"}, {"formula": "O2", "space_group": "C2/m", "share_of_atoms": 0.111, "formation_energy_eV_per_atom": -0.028, "structure_is_from": "the Materials Project"}], "energy_above_that_mixture_meV_per_atom": 38}, "structure": {"cell": {"a": 5.231, "c": 5.592}, "sites": [["Ba", "1a", 0, 0, 0], ["Rh", "2d", "1/3", "2/3", 0.5], ["O", "6k", 0.3961, 0, 0.3056]], "relaxed_in": "r²SCAN", "before_relaxation": {"source": "a calculated one from the Alexandria database", "space_group": "P-31m", "cell": {"a": 5.328, "c": 5.626}, "sites": [["Ba", "1a", 0, 0, 0], ["Rh", "2d", "1/3", "2/3", 0.5], ["O", "6k", 0.395, 0, 0.3052]]}}, "notes_on_the_results": {"notes": ["The states at the Fermi level are averaged over about 0.1 eV. Its bands overlap so little that this average may be what gives it most of them, so they and the Sommerfeld coefficient are only rough.", "Through its 6 O, Ba shares corners with 12 Rh. Through its 6 O, Rh shares edges with 3 Rh, and corners with 6 Ba.", "The relaxed crystal is itself among the listed phases, one from Alexandria.", "Against the structure on which the magnetic orders were first compared, the lowest one's relaxation shifts atoms by up to 0.07 Å.", "Any gap is under 0.05 eV, as the valence and conduction bands touch or nearly do."]}, "run_times": {"relaxation_and_ground_state": ["The learned potential PET-MAD, first guess at the structure, which DFT may not use (9 atoms): 13 s on 4 vCPUs (AMD EPYC).", "r²SCAN single point, 12 runs (9 atoms): from 7 s (294 k-points, light settings) to 23 s (150 k-points, spin-polarised, light settings) on 4 vCPUs (AMD EPYC), summing to 2.7 min.", "r²SCAN single point, 9 runs (spin-polarised): from 7 s (18 atoms, 147 k-points, light settings) to 21 s (9 atoms, 900 k-points) on 16 vCPUs (AMD EPYC), summing to 1.9 min.", "r²SCAN relaxation, 7 runs: from 9 s (9 atoms, 7×7×7 k-mesh, 7 steps) to 33 s (9 atoms, 144 k-points, spin-polarised, 12 steps) on 16 vCPUs (AMD EPYC), summing to 2.1 min.", "r²SCAN single point with band energies, 2 runs (18 atoms, 500 k-points, spin-polarised): 18 s (bands at 16 k-points) and 34 s (bands at 126 k-points) on 16 vCPUs (AMD EPYC).", "Together these used 91 vCPU-minutes."]}}